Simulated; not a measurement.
{"formula": "TlAs3O8", "space_group": "P-3", "property": "spin–orbit splittings at the band edges", "method": {"name": "r²SCAN with spin–orbit coupling", "program": "dft", "known_error": "In our tests on 11 semiconductors with no atom heavier than tellurium, r²SCAN's split-off energies were typically 5% under the measured ones (in Carrier and Wei, arXiv:cond-mat/0403409), while its gaps are usually too narrow, and its spin splittings have had only one test against measurement (Sakano et al., arXiv:1205.3005)."}, "notes": ["The bands, and so the gap, were made self-consistent with spin–orbit coupling, with no atom moved.", "The crystal has an inversion, which with time reversal keeps every level twofold, so no band's spins are split.", "Coordinates of k are in the reciprocal axes of the conventional cell.", "The remaining notes are on the crystal's structure and ground state.", "The gap in r²SCAN is typically 20 to 30% too narrow, by our tests."], "structure": {"cell": {"a": 4.787, "c": 8.855}, "sites": [["Tl", "1a", 0, 0, 0], ["As", "1b", 0, 0, 0.5], ["As", "2d", "1/3", "2/3", 0.3103], ["O", "2d", "1/3", "2/3", 0.1261], ["O", "6g", 0.0155, 0.3145, 0.3782]], "relaxed_in": "r²SCAN", "starting_structure": "a calculated one from the Alexandria database"}, "values": {"r²SCAN_gap_without_the_coupling_eV": 2.72, "r²SCAN_gap_with_the_coupling_eV": 2.71, "valence_top_at": "near k = (0.65, −0.31, 0.21)", "conduction_bottom_at": "A", "valence_spin_splitting_meV": 0, "valence_spin_splitting_coefficient_α_eV_Å": 0, "conduction_spin_splitting_meV": 0, "conduction_spin_splitting_coefficient_α_eV_Å": 0}, "ground_state": {"method": "r²SCAN", "program": "dft", "energy_above_hull_meV_per_atom": 13, "magnetic_order": "none"}, "notes_on_the_results": {"notes": ["Without the coupling, neither edge is a threefold level that lies clear of the other bands, so no split-off energy is given."]}, "run_times": {"this_property": ["r²SCAN+SOC single point with band energies (12 atoms, 75 k-points, with a search for the band edges over many further k-points): 5 s on 16 vCPUs (AMD EPYC)."]}}